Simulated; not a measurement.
{"formula": "Rb2Pd3Se4", "space_group": "Fddd", "property": "point defect", "of": {"defect": "Pd on Rb's site"}, "method": {"name": "r²SCAN+rVV10 supercell at one k-point, searched from several starting structures in PBEsol, corrected for its size, and set against HSE06's band edges", "program": "VASP 6.6.1, with our DFT code for the band edges and the permittivity, and pydefect 0.10.1 for the correction"}, "notes": ["Charges from +3 to −1 were calculated, in a supercell of 54 atoms whose images lie 11.0 Å apart. There, at one mean-value k-point, away from Γ, VASP relaxed 16 defect structures with PBEsol, and then, with r²SCAN+rVV10, the best at each charge that the defect held. A relaxation stops, often at its first step in the second functional, once it is predicted to gain under 4 meV more in the first or 8 meV in the second, and that gain is counted. One that runs out of steps may have up to 50 meV left. The size correction (after Kumagai and Oba) uses a static permittivity of 8.7 to 10.7 by axis."], "caution": "Some of these results are doubtful; see the notes after them.", "values": {"host_band_gap_eV": 1.63, "stable_charges": null, "transition_levels": [{"charges": "0/-1", "above_valence_band_eV": 0.71, "below_conduction_band_eV": 0.92}], "formation_energy_with_fermi_level_at_valence_band_top_eV": {"0": 1.57, "-1": 2.28}, "formation_energy_with_fermi_level_in_mid_gap_eV": 1.46, "growth_for_these_energies": {"favours_the_defect": "most", "chemical_potentials_from_elements_at_0_K_eV": {"Pd": 0.0, "Rb": -2.08}, "in_equilibrium_with": ["elemental Pd", "solid Pd₁₇Se₁₅ from the Materials Project"]}, "opposite_growth": {"chemical_potentials_from_elements_at_0_K_eV": {"Pd": -0.72, "Rb": -1.94}, "in_equilibrium_with": ["solid Rb₂PdSe₂ from the Materials Project", "solid Rb₂Se₃ from the Materials Project"], "adds_to_formation_energy_eV": 0.86}, "unpaired_electrons": {"0": 1, "-1": 0}, "capture_of_a_carrier": {"charge_before": 0, "captures": "electron", "zero_phonon_line_eV": 0.92, "relaxation_energy_eV": 0.11, "mean_phonon_energy_meV": null, "huang_rhys_factor": null, "classical_barrier_to_nonradiative_capture_eV": null, "emission_peak_if_radiative_eV": 0.81, "emission_width_at_300_K_eV": 0.18}}, "structure": {"origin_choice": 2, "cell": {"a": 6.36, "b": 11.051, "c": 26.861}, "sites": [["Rb", "16g", 0.125, 0.125, 0.5502], ["Pd", "8a", 0.125, 0.125, 0.125], ["Pd", "16g", 0.125, 0.125, 0.3746], ["Se", "32h", 0.1217, 0.2914, 0.0637]], "relaxed_in": "r²SCAN+rVV10", "starting_structure": "a calculated one from the Materials Project"}, "ground_state": {"method": "r²SCAN+rVV10", "program": "our DFT code", "energy_above_hull_meV_per_atom": 0, "magnetic_order": "none"}, "notes_on_the_results": {"notes": ["Aligned by the mean electrostatic potential, HSE06's valence-band top lies 0.32 eV below r²SCAN+rVV10's, and its conduction-band bottom 0.27 eV above r²SCAN+rVV10's, whose gap is 1.04 eV with the supercell's settings. Unless it is said below, a deep level stays put while those edges move, so its depth changes by that edge's shift.", "It isn't known whether the defect can turn positive.", "At a charge of 0, with one unpaired electron and 31% of the atoms' spin on one Pd, it has 3 Se at 2.44 Å, 1 Pd at 2.94 Å and 1 Rb at 3.62 Å, where Rb had 8 Se at 3.56 to 3.71 Å, 6 Pd at 3.77 Å and 3 Rb at 4.02 to 4.17 Å (of which 2 Rb are now 4.97 to 5.30 Å away, 5 Pd are now 4.12 to 6.43 Å away and 5 Se are now 4.64 to 5.57 Å away), and lies 2.7 Å off the site. At a charge of −1, it has 3 Se at 2.43 to 2.47 Å, 1 Pd at 2.95 Å and 1 Rb at 3.61 Å, where Rb had 8 Se at 3.56 to 3.71 Å, 6 Pd at 3.77 Å and 3 Rb at 4.02 to 4.17 Å (of which 2 Rb are now 4.91 to 5.25 Å away, 5 Pd are now 4.09 to 6.39 Å away and 5 Se are now 4.58 to 5.61 Å away), and lies 2.6 Å off the site.", "At a charge of +1 it or the atoms near it can rearrange, but the best such structure that was found seems to miss being stable by 0.31 eV (which isn't settled) where it comes nearest: it has 3 Se at 2.41 to 2.44 Å, 1 Pd at 2.98 Å and 1 Rb at 3.66 Å, where Rb had 8 Se at 3.56 to 3.71 Å, 6 Pd at 3.77 Å and 3 Rb at 4.02 to 4.17 Å (of which 2 Rb are now 4.91 to 5.19 Å away, 5 Pd are now 4.04 to 6.32 Å away and 5 Se are now 4.51 to 5.60 Å away), and lies 2.6 Å off the site.", "At a charge of 0 the defect can capture an electron from the conduction-band bottom, which frees 0.92 eV. The atoms then move, by 2.1 amu^½ Å in mass-weighted distance, and give 0.11 eV to phonons, so the emission peaks at 0.81 eV. Of that relaxation, 0.05 eV is the correction for the cell's size, mostly for the ions' polarisation beyond it. The motion and its forces are only those within the cell. They relax too little within the cell for the phonons' energy to be told from noise, but by a classical estimate the band is 0.18 eV wide at half its height at 300 K. As it came, that energy is 17 meV, for a Huang–Rhys factor of 6.4, which is only for information. The two states' parabolas cross 1.4 eV up, which is the classical barrier to capture without light. Any error in HSE06's gap passes into these energies. This isn't the light of a transition within Pd's own d or f shells, which wasn't calculated. With so little relaxation the barrier can't be told from noise either. In our tests in GaN, this method's emission peaks were 0.15 to 0.9 eV too low.", "Where Pd has a partly filled d or f shell, its levels are less sure, since r²SCAN misplaces such a shell. At a charge of +1 the defect misses being stable only because an empty level with a wide orbital is taken to move with the valence-band top. If that level is really the defect's own, the defect may turn positive in the gap after all.", "This method gives each carrier all of its band edge's move from r²SCAN to HSE06, or none of it, though a carrier may really take a part. Carriers that several atoms near the defect share are given none, which may leave the calculated state too low at a charge of 0. Carriers in a wide orbital are given all of it, which raises the calculated state by 0.6 eV at a charge of +1, and may be too much. So the energy at a charge of +1 turns on that, and isn't settled. That leaves the list of stable charges unsettled.", "These numbers aren't settled, and are only for information. The charges that came out stable are 0 and −1. With the Fermi level at the valence-band top, the formation energy came out at 1.87 eV at a charge of +1.", "At a charge of 0 and −1 it has moved so far that it is really an interstitial beside a vacancy. Only the nearest neighbours are listed, so longer bonds may be left out.", "The remaining notes are on the crystal's structure and ground state.", "At its size, the gap in r²SCAN+rVV10 is typically 20 to 40% too narrow, by our tests, and can be under half the real one."], "on_the_method": {"known_error": "This sort of defect wasn't checked systematically, but donors' levels deeper than 0.1 eV were 0.4 eV from measured ones on average, and anion vacancies' 0.6 eV; formation energies were 0.5 eV off for Schottky and Frenkel pairs, nearly all in halides, and a like calculation of neutral oxygen vacancies was 0.8 eV off."}}, "run_times": {"this_property": ["Our DFT code, r²SCAN single point, 2 runs (18 atoms): 17 s (20 k-points) and 32 s (96 k-points) on 4 vCPUs (AMD EPYC).", "Our DFT code, r²SCAN single point with band energies, 3 runs (18 atoms, 20 k-points): from 12 s (bands at 34 k-points) to 15 s (bands at 43 k-points) on 16 vCPUs (AMD EPYC), summing to 40 s.", "Our DFT code, HSE06 single point with band energies (18 atoms, 50 k-points, bands at 4 k-points): 5.9 min on 32 vCPUs (AMD EPYC).", "Our DFT code, r²SCAN single point with band energies (18 atoms, 75 k-points, bands at 4 k-points): 14 s on 4 vCPUs (AMD EPYC).", "Our DFT code, r²SCAN DFPT Γ-point phonons, permittivity and Born charges with their ground state (18 atoms, 75 k-points, further k-points of its own for the field's response): 2.0 min on 16 vCPUs (AMD EPYC).", "pydefect, finite-size charge corrections, 21 runs: 1 to 3 s each on 4 vCPUs (AMD EPYC), summing to 43 s.", "Its runs, timed or not, include those on the perfect crystal, and any on an element, but not those behind its hull of competing phases."]}}